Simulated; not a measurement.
{"step": "C2H5* → C2H4* + H*", "face": "β-Mo₂N(001)", "about": "Part of a network of reactions for the thermal atomic layer deposition of Mo2N on itself. The slab was cut from the crystal at rev-vdW-DF2's lattice (a = 4.244, c = 7.987 Å), and is 10.3 Å thick, with its lowest 67% of atoms held and Mo and N outermost. In rev-vdW-DF2 it had the lowest surface energy of 12 endings with the film's own formula, of 8 low-index faces that aren't polar, each in its smallest cell. In rev-vdW-DF2's tests of this slab with Cl, CO and an adatom, a finer k-mesh than the energies' moved an energy of adsorption by up to 0.03 eV (1.3%), a wider cell (where the site was the same) by 0.01 eV (0.4%), and more held layers by 0.01 eV (0.6%), where the percentages are of those energies' mean size. In rev-vdW-DF2 3.5% of the bulk crystal's phonon modes are imaginary, down to 125i cm⁻¹, so it may distort, though this slab didn't. By that functional's static energies this ending would take up more N wherever the film is stable, so a lone fragment here binds to a face that would probably be partly covered. Vibrations are taken on a rigid slab, so by the reduced mass the stretch of a bond to one of its N, other than H's, can be a quarter or more too low. The film is taken to be this form of the crystal, though it may grow in another, or be amorphous.", "method": "Plane-wave PAW DFT in our DFT code. rev-vdW-DF2 made the structures and vibrations, from starts that learned potentials proposed, and r²SCAN+rVV10, optB88-vdW and RPBE are single points on those structures. optB88-vdW is close kin to rev-vdW-DF2, so their agreement shows little, and RPBE has no dispersion, so it binds large fragments too weakly. A star marks what is adsorbed. Each fragment is alone in its cell on a clean face, where a film that grows is crowded and rough. Energies are electronic, with no zero-point energy unless they say so. The slab is Mo72N36, with its lowest 72 atoms held, in a cell of 1.08 nm² by 27.5 Å, with a dipole correction. Its k-mesh is 2×2 shifted for structures and 3×3 shifted for energies, which are extrapolated from a Gaussian smearing of 0.2 eV. Each energy had a search for lower electronic states. rev-vdW-DF2's also tested for a magnet, and the other methods have spin only where it found one. Wavenumbers are with the slab held still, so by the reduced mass the stretch of a bond to one of its atoms is too low, by up to about half where that atom is much the lighter. Reactants and products are each at their lowest found, and apart, from runs that aren't among those timed here. Atoms count as bonded within 1.22 times the sum of their covalent radii plus 0.1 Å, and hollows of different stacking aren't told apart.", "search": "The learned potential PET-MAD began 18 scans and 40 guesses with the bonds half made, and refined the lowest, which it also tried at 24 other places. Another learned potential climbed from 32 copies of the lowest tops. DFT tried 2 of the lowest paths, and a lower one may exist. Moves between sites and conformers are taken to be faster than the step. One calculator jumped between all these structures, which is the likely cause of any warning on its trajectory's energy.", "known_errors": ["Against 15 barriers of small molecules on Ru, Rh, Ir and NiAl, derived from measurements (three are those of functionals that match molecular beams, one of them RPBE), the mean absolute error was 0.41 eV (46% of the mean size) in rev-vdW-DF2, 0.50 (55%) in r²SCAN+rVV10, 0.35 (39%) in optB88-vdW and 0.16 (18%) in RPBE. On average rev-vdW-DF2 put the 7 from the gas 0.56 eV (77%) too low, the 5 splittings on the surface 0.29 eV (31%) too low and the 3 recombinations 0.28 eV (22%) too high. In rev-vdW-DF2, 29 differences between them of over 0.2 eV (0.87 on average) were 58% off, and 86% had the right sign. So rev-vdW-DF2 missed our pass mark (0.2 eV and 25%, with differences under 50% off and 85% right in sign). RPBE met it. Trends between faces are barely tested. No measured case had a halogen, a precursor or a large ligand, or was on Mo or a silicide.", "A random 162 steps were searched again on PET-MAD alone, about three times as hard and from another seed. In rev-vdW-DF2 its top was over 0.1 eV lower (about 14% of a typical barrier) in 24, and that much higher in 11. Only 10 of the lower ones were converged saddles that lead to the products, and those were at most 0.5 eV lower.", "As a test of the program alone, VASP made r²SCAN+rVV10 single points on the same structures for 1099 steps of smaller fragments without spin. Its barriers differed from our DFT code's by a mean 0.004 eV (0.6% of their mean size), and by at most 0.03."], "outcome": "The top is a saddle that was converged on DFT's forces, with a negative curvature along its mode. DFT relaxations from its two sides gave the structures before and after it. Those could stop at 0.05 eV/Å, so either may be a shelf and no true minimum.", "top_above_the_reactants_eV": {"rev-vdW-DF2": 0.4, "r²SCAN+rVV10": 0.52, "optB88-vdW": 0.48, "RPBE": 0.57, "range": "0.17 eV, 35% of their mean size (0.12 eV without RPBE)"}, "reaction_energy_eV": {"rev-vdW-DF2": -0.39, "r²SCAN+rVV10": -0.29, "optB88-vdW": -0.22, "RPBE": 0.05, "range": "0.44 eV, 185% of their mean size (0.17 eV without RPBE)", "signs": "differ, but only by RPBE's"}, "rates": {"about": "By transition-state theory, at kT/h over the highest in free energy of the top and the two sides, with no tunnelling, diffusion or count of equivalent paths. Where two fragments meet, a constant is per site, and is to be multiplied by both coverages. The adsorbate's atoms vibrate harmonically on a rigid slab, with imaginary modes and those under 50 cm⁻¹ raised to that, which understates the entropy of what is loosely bound.", "°C": [200, 300, 400], "forward": {"rev-vdW-DF2_zero_point_change_to_the_top_eV": -0.14, "rev-vdW-DF2_prefactor_over_the_top_at_300_°C_per_s": "4.0e+12", "log10_rate_constant_per_s": {"rev-vdW-DF2": [9.7, 10.3, 10.7], "r²SCAN+rVV10": [8.5, 9.2, 9.8], "optB88-vdW": [8.9, 9.6, 10.1], "RPBE": [7.9, 8.8, 9.4], "range": [1.8, 1.5, 1.3], "range_without_RPBE": [1.2, 1.1, 0.9]}}, "backward": {"rev-vdW-DF2_zero_point_change_to_the_top_eV": 0.12, "rev-vdW-DF2_prefactor_over_the_top_at_300_°C_per_s": "9.1e+12", "log10_rate_constant_per_s": {"rev-vdW-DF2": [3.2, 4.9, 6.1], "r²SCAN+rVV10": [3.0, 4.7, 5.9], "optB88-vdW": [4.1, 5.7, 6.8], "RPBE": [6.1, 7.3, 8.1], "range": [3.1, 2.6, 2.2], "range_without_RPBE": [1.1, 1.0, 0.9]}}}, "in_rev-vdW-DF2": {"apart": {"C2H5*": "C to 1 Mo; H to 1 Mo", "C2H4*": "C to 2 Mo (×2); H to 1 Mo (×2)", "H*": "H to 4 Mo"}, "along_the_path": {"before": {"eV_against_the_top_on_the_structures_mesh": -0.26, "parting_C4–H6_Å": 1.17, "bonded": "C to 2 Mo; H to 1 Mo (×2); C to 1 Mo"}, "top": {"eV_against_the_top_on_the_structures_mesh": 0.0, "parting_C4–H6_Å": 1.57, "bonded": "C to 2 Mo; H to 1 Mo (×2); C to 1 Mo"}, "after": {"eV_against_the_top_on_the_structures_mesh": -0.7, "parting_C4–H6_Å": 2.98, "bonded": "C to 2 Mo; H to 1 Mo; C to 1 Mo; H to 4 Mo"}}, "at_the_top": {"bonds_to_the_slab_Å": {"C1–Mo(s)": [2.29, 2.46], "H2–Mo(s)": [2.15], "C4–Mo(s)": [2.3], "H6–Mo(s)": [1.8]}, "own_bonds_Å": {"C1–H2": 1.14, "C1–H3": 1.1, "C1–C4": 1.46, "C4–H5": 1.09, "C4–H7": 1.09}, "bader_charge_e": -0.56, "bader_charges_e": {"C1": -0.3, "H2": -0.04, "H3": 0.01, "C4": -0.13, "H5": 0.04, "H6": -0.17, "H7": 0.03}, "work_function_eV": {"clean": 4.15, "with_it": 3.82}, "d_band_centre_of_the_bonded_atoms_when_clean_eV": -0.3, "largest_move_of_a_slab_atom_Å": 0.2, "wavenumbers_cm-1": "926i 132 156 218 351 419 488 687 846 957 1028 1069 1100 1206 1337 1404 1637 2544 2994 2997 3070", "structure_Å": "C1 0.00 0.00 1.62; H2 -0.46 1.02 1.84; H3 1.05 -0.02 1.92; C4 -0.82 -1.10 2.12; H5 -0.30 -1.87 2.69; H6 -1.61 -2.03 1.14; H7 -1.79 -0.83 2.57; Mo(s) -0.60 -1.31 -0.16; Mo(s) -0.49 1.53 -0.24"}}, "run_times": ["a search for a fragment's poses with the learned potential PET-MAD (115 atoms): 366 s on 16 vCPUs (Intel Xeon).", "a search for a step's saddles with the learned potential PET-MAD (115 atoms): 549 s on 16 vCPUs (AMD EPYC).", "rev-vdW-DF2 search for a saddle and its ends in our DFT code, with the learned potential PET-MAD choosing the steps (115 atoms): 1,549 s on 16 vCPUs (Intel Xeon).", "rev-vdW-DF2 relaxation of a slab in our DFT code (108 atoms): 56 s on 16 vCPUs (AMD EPYC).", "rev-vdW-DF2 single point on a slab in our DFT code, with a search for lower electronic states, 3 runs (108 to 115 atoms): 31 to 1,590 s each on 16 vCPUs (AMD EPYC, Intel Xeon).", "r²SCAN+rVV10 single point on a slab in our DFT code, with a search for lower electronic states, 2 runs (108 to 115 atoms): 227 to 468 s each on 16 vCPUs (AMD EPYC, Intel Xeon).", "optB88-vdW single point on a slab in our DFT code, with a search for lower electronic states, 2 runs (108 to 115 atoms): 70 to 95 s each on 16 vCPUs (AMD EPYC, Intel Xeon).", "RPBE single point on a slab in our DFT code, with a search for lower electronic states, 2 runs (108 to 115 atoms): 122 to 157 s each on 16 vCPUs (Intel Xeon).", "searches for saddles and their ends with a learned potential, and not DFT (115 atoms): 27 s on one shared H100.", "rev-vdW-DF2 force constants of an adsorbate by finite differences in our DFT code, 2 runs (115 atoms): 447 to 694 s each on 16 vCPUs (AMD EPYC, Intel Xeon)."]}